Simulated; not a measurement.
{"formula": "RbMg2TlBi2", "space_group": "P4mm", "property": "orbital make-up of the electronic states", "method": {"name": "r²SCAN+rVV10, with Löwdin's projections of the states", "program": "our DFT code", "known_error": "In our tests on 61 crystals, our DFT code and VASP agreed within 0.05 eV on a centre and 1 point on a share nine times in ten, but another choice of orbitals often changes a share by 10 to 60% of itself, and typically moves a centre by 0.1 eV, or by 0.3 for an early metal's d and 0.7 for a metal's p."}, "notes": ["Our DFT code projects the states on free atoms' orbitals, made orthogonal by Löwdin's method, and our own script averages over energy, so counts and shares are approximate.", "A shell's centre is the mean energy of the middle 80% of its filled states, over all its element's atoms, and its marks are the means around their 10% and 90% points. Its count includes its share of the bonds, so a formally empty shell has one too.", "Energies are from the valence-band top, and states are counted down to −17 eV. A shell may have gaps between its marks, so its centre is a mean and needn't be a level. Weight in a distant band can pull a mark far out, and the centre too.", "The shares of the highest filled and the lowest empty state are means over any states that are degenerate with them. Those within 0.3 eV can differ, since a flatter band nearby can outweigh that state.", "The rest of the states lies in shells that aren't named, such as most elements' outer s, or in no orbital, as between the atoms. Most metals' empty p shells aren't projected on, so their neighbours' counts and shares take in part of that weight.", "These states are calculated without spin–orbit coupling, which would split Bi 6p, Rb 4p and Tl 6p, and could mix or swap the make-up of the band edges.", "The remaining notes are on the crystal's structure and ground state.", "Without spin–orbit coupling, the gap in r²SCAN+rVV10 of a compound of Pb, Bi or Po can be far wider than the real one, as it is in PbTe and Bi₂Te₃.", "With spin–orbit coupling a gap in r²SCAN+rVV10 is usually too narrow, so it needn't be nearer the real one than the gap without."], "values": {"filled_shells": {"Rb 4p": {"electrons_per_atom": 6.0, "centre_eV": -11.99, "lower_mark_eV": -12.1, "upper_mark_eV": -11.8}, "Tl 6s": {"electrons_per_atom": 1.9, "centre_eV": -5.82, "lower_mark_eV": -6.5, "upper_mark_eV": -2.0}, "Tl 6p": {"electrons_per_atom": 1.3, "centre_eV": null, "lower_mark_eV": null, "upper_mark_eV": -0.8}, "Bi 6s": {"electrons_per_atom": 1.8, "centre_eV": -10.3, "lower_mark_eV": -11.0, "upper_mark_eV": -8.1}, "Bi 6p": {"electrons_per_atom": 4.5, "centre_eV": -1.69, "lower_mark_eV": -3.8, "upper_mark_eV": -0.5}}, "shares_within_0.3_eV_of_the_valence_band_top_percent": {"Bi 6p": 84, "Tl 6s": 6, "Tl 6p": 4, "the rest": 5}, "shares_within_0.3_eV_of_the_conduction_band_bottom_percent": {"Tl 6p": 78, "Bi 6p": 8, "Bi 6s": 3, "Tl 6s": 1, "the rest": 10}, "shares_of_the_highest_filled_state_percent": {"Bi 6p": 87, "Tl 6s": 7, "Tl 6p": 2, "Bi 6s": 1, "the rest": 4}, "shares_of_the_lowest_empty_state_percent": {"Tl 6p": 84, "Bi 6p": 5, "Bi 6s": 2, "the rest": 8}}, "structure": {"cell": {"a": 4.808, "c": 8.63}, "sites": [["Rb", "1a", 0, 0, 0], ["Mg", "2c", 0.5, 0, 0.3724], ["Tl", "1b", 0.5, 0.5, 0.7039], ["Bi", "1a", 0, 0, 0.5808], ["Bi", "1b", 0.5, 0.5, 0.1739]], "relaxed_in": "r²SCAN+rVV10", "starting_structure": "a calculated one from the Open Quantum Materials Database"}, "ground_state": {"method": "r²SCAN+rVV10", "program": "our DFT code", "energy_above_hull_meV_per_atom": 12, "magnetic_order": "none"}, "notes_on_the_results": {"notes": ["Part of Tl 6p lies far down, among the s bands, which pull its lower mark down to −9.4 eV, and can pull its centre too, which comes out at −2.65 eV, so neither is given as a value.", "The highest energy at which Rb 4p holds most of the states is −11.83 eV, and the next band begins 0.75 eV above that.", "The remaining notes are on the crystal's structure and ground state.", "Spin–orbit coupling takes the ground state's density of states at the Fermi level from 0.00 to 0.06 per eV per atom."]}, "run_times": {"this_property": ["Our DFT code, r²SCAN+rVV10 single point with density of states (6 atoms, 144 k-points, 1,008-point k-mesh for the density of states): 20 s on 16 vCPUs (Intel Xeon)."]}}